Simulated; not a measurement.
{"formula": "PrRe4Si2", "space_group": "Cmmm", "property": "orbital make-up of the electronic states", "method": {"name": "r²SCAN, with Löwdin's projections of the states", "program": "our DFT code", "known_error": "In our tests on 61 crystals, our DFT code and VASP agreed within 0.05 eV on a centre and 1 point on a share nine times in ten, but another choice of orbitals often changes a share by 10 to 60% of itself, and typically moves a centre by 0.1 eV, or by 0.3 for an early metal's d and 0.7 for a metal's p."}, "notes": ["Our DFT code projects the states on free atoms' orbitals, made orthogonal by Löwdin's method, and our own script averages over energy, so counts and shares are approximate.", "A shell's centre is the mean energy of the middle 80% of its filled states, over all its element's atoms, and its marks are the means around their 10% and 90% points. Its count includes its share of the bonds, so a formally empty shell has one too.", "Energies are from the Fermi level, and states are counted down to −12 eV, or −17 for Pr 5d and Si 3p. A shell may have gaps between its marks, so its centre is a mean and needn't be a level. Weight in a distant band can pull a mark far out, and the centre too.", "Densities of states are of both spins, and are converged to about 5%, except beside narrow peaks and in dips. Those at the Fermi level are averaged over about 0.1 eV, so beside a steep edge they take in its tail.", "The rest of the states lies in shells that aren't named, such as most elements' outer s, or in no orbital, as between the atoms. Most metals' empty p shells aren't projected on, so their neighbours' counts and shares take in part of that weight.", "The d shell of Pr is wide enough to take in part of the neighbours' states, so its weight in the filled states and at the Fermi level can be too high.", "These states are calculated without spin–orbit coupling, which would split Re 5d.", "The remaining notes are on the crystal's structure and ground state.", "A real form can lie above another if it is made at high pressure or temperature. DFT can also misrank two forms, as r²SCAN puts rutile above anatase, and hcp Co above bcc.", "Pr is calculated as trivalent, with its 4f electrons held in the core, so their moment and levels are left out. Its PAW file is pslibrary's, regenerated with an added f projector that was set by agreement with VASP.", "The ground state's values with spin–orbit coupling are our DFT code's without it, plus the changes that VASP finds in r²SCAN, since our DFT code can't add it with our PAW files that hold 4f electrons in the core."], "caution": "The crystal's structure or ground state is in some doubt; see the notes after the results.", "values": {"filled_shells": {"Pr 5d": {"electrons_per_atom": 2.3, "centre_eV": -2.42, "lower_mark_eV": -7.1, "upper_mark_eV": -0.5}, "Re 5d": {"electrons_per_atom": 5.9, "centre_eV": -2.91, "lower_mark_eV": -5.6, "upper_mark_eV": -0.8}, "Si 3p": {"electrons_per_atom": 2.9, "centre_eV": -3.31, "lower_mark_eV": -6.5, "upper_mark_eV": -0.9}}, "states_at_the_fermi_level_per_eV_per_atom": 0.61, "mean_states_per_eV_per_atom_in_ranges_from_the_fermi_level": {"−1.5 to 0 eV": 0.86, "−0.3 to 0 eV": 0.71, "0 to 0.3 eV": 0.47, "0 to 1.5 eV": 0.32}, "shares_at_the_fermi_level_percent": {"Re 5d": 71, "Si 3p": 11, "Pr 5d": 7, "the rest": 11}, "states_at_the_fermi_level_per_eV_per_atom_of_its_element": {"Pr 5d": 0.32, "Re 5d": 0.76, "Si 3p": 0.25}}, "structure": {"cell": {"a": 4.179, "b": 13.913, "c": 4.148}, "sites": [["Pr", "2a", 0, 0, 0], ["Re", "4i", 0, 0.3027, 0], ["Re", "4j", 0, 0.1925, 0.5], ["Si", "4j", 0, 0.4095, 0.5]], "relaxed_in": "r²SCAN", "starting_structure": "a calculated one from the Materials Project"}, "ground_state": {"method": "r²SCAN", "program": "our DFT code", "energy_above_hull_meV_per_atom": 10, "magnetic_order_without_4f_moments": "none"}, "notes_on_the_results": {"notes": ["Within 1.5 eV of the Fermi level the density of states, per eV and atom and averaged over about 0.1 eV, is highest (1.46) at −1.35 eV. It stays above half of that from −2.08 to −0.83 eV. Within 1.5 eV of the Fermi level it is lowest (0.21) at +1.15 eV.", "The remaining notes are on the crystal's structure and ground state.", "The crystal lies 10 meV per atom above another structure of this formula, one built by analogy with a form of NdRe₄Si₂, in space group Pnnm."]}, "run_times": {"this_property": ["Our DFT code, r²SCAN single point with density of states (7 atoms, 9×9×9 k-mesh, 16×16×16 k-mesh for the density of states): 18 s on 16 vCPUs (AMD EPYC)."]}}